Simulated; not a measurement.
{"formula": "Rb2CuScCl6", "space_group": "Fm-3m", "property": "spin–orbit splittings at the band edges", "method": {"name": "r²SCAN with spin–orbit coupling", "program": "dft", "known_error": "In our tests on 11 semiconductors with no atom heavier than tellurium, r²SCAN's split-off energies were typically 5% under the measured ones (in Carrier and Wei, arXiv:cond-mat/0403409), while its gaps are usually too narrow, and its spin splittings have had only one test against measurement (Sakano et al., arXiv:1205.3005)."}, "notes": ["The bands, and so the gap, were made self-consistent with spin–orbit coupling, with no atom moved.", "The crystal has an inversion, which with time reversal keeps every level twofold, so no band's spins are split.", "The remaining notes are on the crystal's structure and ground state.", "r²SCAN binds monovalent Cu in halides too weakly against divalent Cu and the metal, by 0.3 to 0.5 eV for each Cu atom in our tests against measurement. So it makes the real CuCl, CuBr and CuI unstable, and halides with less Cu too stable.", "r²SCAN+rVV10 puts Cu's and Ag's filled d levels too high, so such a compound's gap is typically 1 to 2 eV too narrow, and can close."], "structure": {"cell": {"a": 9.957}, "sites": [["Rb", "8c", 0.25, 0.25, 0.25], ["Cu", "4a", 0, 0, 0], ["Sc", "4b", 0.5, 0.5, 0.5], ["Cl", "24e", 0.2506, 0, 0]], "relaxed_in": "r²SCAN+rVV10", "starting_structure": "a calculated one from the Open Quantum Materials Database"}, "values": {"r²SCAN_gap_without_the_coupling_eV": 2.08, "r²SCAN_gap_with_the_coupling_eV": 2.05, "valence_top_at": "L", "conduction_bottom_at": "Γ", "valence_spin_splitting_meV": 0, "valence_spin_splitting_coefficient_α_eV_Å": 0, "conduction_split_off_energy_eV": 0.026, "conduction_spin_splitting_meV": 0, "conduction_spin_splitting_coefficient_α_eV_Å": 0}, "ground_state": {"method": "r²SCAN+rVV10", "program": "dft", "energy_above_hull_meV_per_atom": 16, "magnetic_order": "none"}, "notes_on_the_results": {"notes": ["Without the coupling, the conduction edge at Γ is a threefold level. With it, the edge there is fourfold, counting spins, and a twofold level lies 26 meV higher, which is the split-off energy.", "Without the coupling, the valence edge isn't a threefold level that lies clear of the other bands, so it gets no split-off energy."]}, "run_times": {"this_property": ["r²SCAN single point, 2 runs (10 atoms): 3 s (4×4×4 k-mesh) and 6 s (6×6×6 k-mesh) on 4 vCPUs (AMD EPYC).", "r²SCAN single point with band energies, 2 runs (10 atoms, 4×4×4 k-mesh): 5 s (bands at 5 k-points) and 7 s (bands at 20 k-points) on 4 vCPUs (AMD EPYC).", "r²SCAN+SOC single point with band energies (10 atoms, 4×4×4 k-mesh, with a search for the band edges over many further k-points): 9 s on 16 vCPUs (Intel Xeon).", "Together these used 3.8 vCPU-minutes."]}}